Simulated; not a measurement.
{"series": "The ions of Pt(CO)3L (L neutral), in the gas", "what_changes": "the ligand L", "about": "These values are gathered from the members' own records, and the series may have further members that aren't given here. A pair of members is compared in the methods that have both. The methods disagree on it if two put it in opposite orders, each by more than any stated margin, and it's otherwise too close to tell if one is within that margin. Signs are counted likewise. A percentage is null where the mean size is within the margin. Agreement between methods doesn't show that they're right.", "quantities": [{"quantity": "the vertical ionisation energy, in eV", "methods_and_checks": ["Single points in PySCF, in a triple-zeta basis with diffuse functions (quadruple zeta for CCSD(T)), on ωB97X-D3(BJ) structures, with a shared spin–orbit shift and, unless the value is vertical, zero-point energy. A member may never have been made. The check that follows covers only the members that are marked as within it. On 24 measured vertical ionisation energies of transition metals' compounds (d⁰ and d¹⁰ halides and oxides, metallocenes and two carbonyls), ωB97M-V is off by a mean of 0.22 eV (2.3%), which passes the limit of 5% that was set beforehand, as do its trends."], "members": [{"member": "Pt(C2H4)(CO)3 (L = C2H4, ethylene)", "ωB97M-V": 8.5, "PBE0-D3(BJ)": 8.56, "r²SCAN-D4": 8.58, "B2GP-PLYP-D3(BJ)": 8.73}, {"member": "Pt(CO)4 (L = CO, carbonyl)", "ωB97M-V": 9.14, "PBE0-D3(BJ)": 9.27, "r²SCAN-D4": 9.34, "B2GP-PLYP-D3(BJ)": 9.42}, {"member": "Pt(CO)3(CNMe) (L = CNMe, methyl isocyanide)", "ωB97M-V": 8.22, "PBE0-D3(BJ)": 8.31, "r²SCAN-D4": 8.37, "B2GP-PLYP-D3(BJ)": 8.48}, {"member": "Pt(CO)3(PH3) (L = PH3, phosphine)", "ωB97M-V": 8.42, "PBE0-D3(BJ)": 8.47, "r²SCAN-D4": 8.49, "B2GP-PLYP-D3(BJ)": 8.58, "CCSD(T)": 8.45}, {"member": "Pt(CO)3(PMe3) (L = PMe3, trimethylphosphine)", "ωB97M-V": 7.7, "PBE0-D3(BJ)": 7.7, "r²SCAN-D4": 7.69, "B2GP-PLYP-D3(BJ)": 7.81}, {"member": "Pt(CO)3(NH3) (L = NH3, ammine)", "ωB97M-V": 8.33, "PBE0-D3(BJ)": 8.4, "r²SCAN-D4": 8.42, "B2GP-PLYP-D3(BJ)": 8.64, "CCSD(T)": 8.47}, {"member": "Pt(CO)3(NMe3) (L = NMe3, trimethylamine)", "ωB97M-V": 7.95, "PBE0-D3(BJ)": 7.86, "r²SCAN-D4": 7.8, "B2GP-PLYP-D3(BJ)": 8.06}, {"member": "Pt(CO)3(py) (L = py, pyridine)", "ωB97M-V": 8.08, "PBE0-D3(BJ)": 8.07, "r²SCAN-D4": 8.03, "B2GP-PLYP-D3(BJ)": 8.35}, {"member": "Pt(CO)3(SMe2) (L = SMe2, dimethyl sulfide)", "ωB97M-V": 7.99, "PBE0-D3(BJ)": 7.94, "r²SCAN-D4": 7.9, "B2GP-PLYP-D3(BJ)": 8.12}], "agreement": {"margin": 0.05, "all methods": {"on_each_member's_sign": {"agree": 9, "disagree": 0}, "on_each_pair's_order": {"agree": 33, "disagree": 1, "too_close_to_tell": 2}}, "PBE0-D3(BJ) against ωB97M-V": {"on_each_member's_sign": {"agree": 9, "disagree": 0}, "on_each_pair's_order": {"agree": 35, "disagree": 0, "too_close_to_tell": 1}, "mean_difference": 0.0278, "mean_absolute_difference_as_percent_of_the_mean_size": 0.7, "mean_absolute_difference_in_changes_between_members_as_percent_of_their_mean_size": 17.8}, "r²SCAN-D4 against ωB97M-V": {"on_each_member's_sign": {"agree": 9, "disagree": 0}, "on_each_pair's_order": {"agree": 34, "disagree": 0, "too_close_to_tell": 2}, "mean_difference": 0.0322, "mean_absolute_difference_as_percent_of_the_mean_size": 1.2, "mean_absolute_difference_in_changes_between_members_as_percent_of_their_mean_size": 29.2}, "B2GP-PLYP-D3(BJ) against ωB97M-V": {"on_each_member's_sign": {"agree": 9, "disagree": 0}, "on_each_pair's_order": {"agree": 34, "disagree": 1, "too_close_to_tell": 1}, "mean_difference": 0.207, "mean_absolute_difference_as_percent_of_the_mean_size": 2.5, "mean_absolute_difference_in_changes_between_members_as_percent_of_their_mean_size": 19.8}, "CCSD(T) against ωB97M-V": {"on_each_member's_sign": {"agree": 2, "disagree": 0}, "on_each_pair's_order": {"agree": 0, "disagree": 0, "too_close_to_tell": 1}, "mean_difference": 0.085, "mean_absolute_difference_as_percent_of_the_mean_size": 1.0, "mean_absolute_difference_in_changes_between_members_as_percent_of_their_mean_size": 122.2}}}, {"quantity": "the adiabatic ionisation energy, in eV", "methods_and_checks": ["Single points in PySCF, in a triple-zeta basis with diffuse functions (quadruple zeta for CCSD(T)), on ωB97X-D3(BJ) structures, with a shared spin–orbit shift and, unless the value is vertical, zero-point energy. A member may never have been made. Each ion has the lowest form that any start reached. Other isomers weren't searched for, and may lie lower. The check that follows covers only the members that are marked as within it. On 23 measured adiabatic ionisation energies of transition metals' compounds (small oxides, carbonyls, Cp compounds and three monofluorides), ωB97M-V is off by a mean of 0.22 eV (2.9%), which passes the limit of 5% that was set beforehand, as do its trends."], "members": [{"member": "Pt(C2H4)(CO)3 (L = C2H4, ethylene)", "ωB97M-V": 7.71, "PBE0-D3(BJ)": 7.75, "r²SCAN-D4": 7.83, "B2GP-PLYP-D3(BJ)": 7.93}, {"member": "Pt(CO)4 (L = CO, carbonyl)", "note": "It's within the check.", "ωB97M-V": 8.25, "PBE0-D3(BJ)": 8.35, "r²SCAN-D4": 8.48, "B2GP-PLYP-D3(BJ)": 8.51}, {"member": "Pt(CO)3(CNMe) (L = CNMe, methyl isocyanide)", "ωB97M-V": 7.3, "PBE0-D3(BJ)": 7.36, "r²SCAN-D4": 7.48, "B2GP-PLYP-D3(BJ)": 7.54}, {"member": "Pt(CO)3(PH3) (L = PH3, phosphine)", "ωB97M-V": 7.68, "PBE0-D3(BJ)": 7.72, "r²SCAN-D4": 7.83, "B2GP-PLYP-D3(BJ)": 7.88, "CCSD(T)": 7.73}, {"member": "Pt(CO)3(PMe3) (L = PMe3, trimethylphosphine)", "ωB97M-V": 7.09, "PBE0-D3(BJ)": 7.08, "r²SCAN-D4": 7.16, "B2GP-PLYP-D3(BJ)": 7.27}, {"member": "Pt(CO)3(NH3) (L = NH3, ammine)", "ωB97M-V": 7.39, "PBE0-D3(BJ)": 7.48, "r²SCAN-D4": 7.61, "B2GP-PLYP-D3(BJ)": 7.66, "CCSD(T)": 7.48}, {"member": "Pt(CO)3(NMe3) (L = NMe3, trimethylamine)", "ωB97M-V": 7.19, "PBE0-D3(BJ)": 7.28, "r²SCAN-D4": 7.37, "B2GP-PLYP-D3(BJ)": 7.42}, {"member": "Pt(CO)3(py) (L = py, pyridine)", "ωB97M-V": 7.0, "PBE0-D3(BJ)": 7.04, "r²SCAN-D4": 7.14, "B2GP-PLYP-D3(BJ)": 7.21}, {"member": "Pt(CO)3(SMe2) (L = SMe2, dimethyl sulfide)", "ωB97M-V": 7.33, "PBE0-D3(BJ)": 7.36, "r²SCAN-D4": 7.45, "B2GP-PLYP-D3(BJ)": 7.55}], "agreement": {"margin": 0.05, "all methods": {"on_each_member's_sign": {"agree": 9, "disagree": 0}, "on_each_pair's_order": {"agree": 33, "disagree": 0, "too_close_to_tell": 3}}, "PBE0-D3(BJ) against ωB97M-V": {"on_each_member's_sign": {"agree": 9, "disagree": 0}, "on_each_pair's_order": {"agree": 33, "disagree": 0, "too_close_to_tell": 3}, "mean_difference": 0.0533, "mean_absolute_difference_as_percent_of_the_mean_size": 0.7, "mean_absolute_difference_in_changes_between_members_as_percent_of_their_mean_size": 9.3}, "r²SCAN-D4 against ωB97M-V": {"on_each_member's_sign": {"agree": 9, "disagree": 0}, "on_each_pair's_order": {"agree": 33, "disagree": 0, "too_close_to_tell": 3}, "mean_difference": 0.157, "mean_absolute_difference_as_percent_of_the_mean_size": 2.1, "mean_absolute_difference_in_changes_between_members_as_percent_of_their_mean_size": 13.9}, "B2GP-PLYP-D3(BJ) against ωB97M-V": {"on_each_member's_sign": {"agree": 9, "disagree": 0}, "on_each_pair's_order": {"agree": 34, "disagree": 0, "too_close_to_tell": 2}, "mean_difference": 0.226, "mean_absolute_difference_as_percent_of_the_mean_size": 3.0, "mean_absolute_difference_in_changes_between_members_as_percent_of_their_mean_size": 7.7}, "CCSD(T) against ωB97M-V": {"on_each_member's_sign": {"agree": 2, "disagree": 0}, "on_each_pair's_order": {"agree": 1, "disagree": 0}, "mean_difference": 0.07, "mean_absolute_difference_as_percent_of_the_mean_size": 0.9, "mean_absolute_difference_in_changes_between_members_as_percent_of_their_mean_size": 13.8}}}, {"quantity": "the adiabatic electron affinity, in eV", "methods_and_checks": ["Single points in PySCF, in a triple-zeta basis with diffuse functions (quadruple zeta for CCSD(T)), on ωB97X-D3(BJ) structures, with a shared spin–orbit shift and, unless the value is vertical, zero-point energy. A member may never have been made. Each ion has the lowest form that any start reached. Other isomers weren't searched for, and may lie lower. The check that follows covers only the members that are marked as within it. On 36 measured adiabatic electron affinities of transition metals' compounds (mostly oxides and carbonyls, with only two halides), ωB97M-V is off by a mean of 0.20 eV (9.8%), which passes the limit of 12% that was set beforehand, as do its trends."], "members": [{"member": "Pt(C2H4)(CO)3 (L = C2H4, ethylene)", "note": "Pt(C2H4)(CO)3⁻ has 2 stretched or broken Pt–C bonds (3.97, 4.10 Å). Without the long bonds, its pieces are C3O3Pt (Hirshfeld charge -0.92) and C2H4 (Hirshfeld charge -0.08). So this value isn't comparable with an intact ion's.", "ωB97M-V": 0.91, "PBE0-D3(BJ)": 1.17, "r²SCAN-D4": 1.34, "B2GP-PLYP-D3(BJ)": 1.02}, {"member": "Pt(CO)4 (L = CO, carbonyl)", "note": "Pt(CO)4⁻ has 1 stretched or broken Pt–C bond (3.87 Å). Without the long bond, its pieces are C3O3Pt (Hirshfeld charge -0.96) and CO (Hirshfeld charge -0.04). So this value isn't comparable with an intact ion's.", "ωB97M-V": 0.63, "PBE0-D3(BJ)": 0.8, "r²SCAN-D4": 0.93, "B2GP-PLYP-D3(BJ)": 0.69}, {"member": "Pt(CO)3(CNMe) (L = CNMe, methyl isocyanide)", "note": "Pt(CO)3(CNMe)⁻ has 1 stretched or broken Pt–C bond (6.27 Å). Without the long bond, its pieces are C3O3Pt (Hirshfeld charge -0.92) and C2H3N (Hirshfeld charge -0.09). So this value isn't comparable with an intact ion's.", "ωB97M-V": 0.77, "PBE0-D3(BJ)": 0.93, "r²SCAN-D4": 1.07, "B2GP-PLYP-D3(BJ)": 0.78}, {"member": "Pt(CO)3(PH3) (L = PH3, phosphine)", "note": "Pt(CO)3(PH3)⁻ has 1 stretched or broken Pt–P bond (4.24 Å). Without the long bond, its pieces are C3O3Pt (Hirshfeld charge -0.92) and PH3 (Hirshfeld charge -0.07). So this value isn't comparable with an intact ion's.", "ωB97M-V": 0.65, "PBE0-D3(BJ)": 0.9, "r²SCAN-D4": 1.08, "B2GP-PLYP-D3(BJ)": 0.69, "CCSD(T)": 0.75}, {"member": "Pt(CO)3(PMe3) (L = PMe3, trimethylphosphine)", "note": "Pt(CO)3(PMe3)⁻ has 1 stretched or broken Pt–P bond (4.70 Å). Without the long bond, its pieces are C3O3Pt (Hirshfeld charge -0.88) and C3H9P (Hirshfeld charge -0.12). So this value isn't comparable with an intact ion's.", "ωB97M-V": 0.28, "PBE0-D3(BJ)": 0.48, "r²SCAN-D4": 0.64, "B2GP-PLYP-D3(BJ)": 0.25}, {"member": "Pt(CO)3(NH3) (L = NH3, ammine)", "note": "Pt(CO)3(NH3)⁻ has 1 stretched or broken Pt–N bond (3.81 Å). Without the long bond, its pieces are C3O3Pt (Hirshfeld charge -0.93) and NH3 (Hirshfeld charge -0.07). So this value isn't comparable with an intact ion's.", "ωB97M-V": 1.16, "PBE0-D3(BJ)": 1.42, "r²SCAN-D4": 1.55, "B2GP-PLYP-D3(BJ)": 1.28, "CCSD(T)": 1.26}, {"member": "Pt(CO)3(NMe3) (L = NMe3, trimethylamine)", "note": "Pt(CO)3(NMe3)⁻ has 1 stretched or broken Pt–N bond (4.72 Å). Without the long bond, its pieces are C3O3Pt (Hirshfeld charge -0.91) and C3H9N (Hirshfeld charge -0.09). So this value isn't comparable with an intact ion's.", "ωB97M-V": 0.94, "PBE0-D3(BJ)": 1.23, "r²SCAN-D4": 1.33, "B2GP-PLYP-D3(BJ)": 0.99}, {"member": "Pt(CO)3(py) (L = py, pyridine)", "note": "Pt(CO)3(py)⁻ has 1 stretched or broken Pt–N bond (6.97 Å). Without the long bond, its pieces are C3O3Pt (Hirshfeld charge -0.91) and C5H5N (Hirshfeld charge -0.09). So this value isn't comparable with an intact ion's.", "ωB97M-V": 1.15, "PBE0-D3(BJ)": 1.42, "r²SCAN-D4": 1.53, "B2GP-PLYP-D3(BJ)": 1.23}, {"member": "Pt(CO)3(SMe2) (L = SMe2, dimethyl sulfide)", "note": "Pt(CO)3(SMe2)⁻ has 1 stretched or broken Pt–S bond (5.03 Å). Without the long bond, its pieces are C3O3Pt (Hirshfeld charge -0.91) and C2H6S (Hirshfeld charge -0.09). So this value isn't comparable with an intact ion's.", "ωB97M-V": 0.94, "PBE0-D3(BJ)": 1.18, "r²SCAN-D4": 1.33, "B2GP-PLYP-D3(BJ)": 0.97}], "agreement": {"margin": 0.05, "all methods": {"on_each_member's_sign": {"agree": 9, "disagree": 0}, "on_each_pair's_order": {"agree": 30, "disagree": 0, "too_close_to_tell": 6}}, "PBE0-D3(BJ) against ωB97M-V": {"on_each_member's_sign": {"agree": 9, "disagree": 0}, "on_each_pair's_order": {"agree": 30, "disagree": 0, "too_close_to_tell": 6}, "mean_difference": 0.233, "mean_absolute_difference_as_percent_of_the_mean_size": 28.3, "mean_absolute_difference_in_changes_between_members_as_percent_of_their_mean_size": 16.5}, "r²SCAN-D4 against ωB97M-V": {"on_each_member's_sign": {"agree": 9, "disagree": 0}, "on_each_pair's_order": {"agree": 30, "disagree": 0, "too_close_to_tell": 6}, "mean_difference": 0.374, "mean_absolute_difference_as_percent_of_the_mean_size": 45.4, "mean_absolute_difference_in_changes_between_members_as_percent_of_their_mean_size": 16.8}, "B2GP-PLYP-D3(BJ) against ωB97M-V": {"on_each_member's_sign": {"agree": 9, "disagree": 0}, "on_each_pair's_order": {"agree": 31, "disagree": 0, "too_close_to_tell": 5}, "mean_difference": 0.0522, "mean_absolute_difference_as_percent_of_the_mean_size": 7.1, "mean_absolute_difference_in_changes_between_members_as_percent_of_their_mean_size": 17.5}, "CCSD(T) against ωB97M-V": {"on_each_member's_sign": {"agree": 2, "disagree": 0}, "on_each_pair's_order": {"agree": 1, "disagree": 0}, "mean_difference": 0.1, "mean_absolute_difference_as_percent_of_the_mean_size": 11.0, "mean_absolute_difference_in_changes_between_members_as_percent_of_their_mean_size": 0.0}}}, {"quantity": "the peak of the total cross section for ionisation by electrons, in Å²", "methods_and_checks": ["The binary-encounter-Bethe (BEB) model, on PySCF's Hartree–Fock orbitals with its threshold moved to DFT's ionisation energy, or on G₀W₀'s levels from ωB97X-D3(BJ). Both have core potentials beyond Ne. On 1 measured peak cross section of a transition metal's compound, BEB on Hartree–Fock's levels is off by 0.30 Å² (2.0%), but that is too few to judge."], "members": [{"member": "Pt(C2H4)(CO)3 (L = C2H4, ethylene)", "BEB on Hartree–Fock's levels": 18.2, "BEB on G₀W₀'s levels": 21.5}, {"member": "Pt(CO)4 (L = CO, carbonyl)", "BEB on Hartree–Fock's levels": 15.8, "BEB on G₀W₀'s levels": 18.2}, {"member": "Pt(CO)3(CNMe) (L = CNMe, methyl isocyanide)", "BEB on Hartree–Fock's levels": 19.4, "BEB on G₀W₀'s levels": 22.9}, {"member": "Pt(CO)3(PH3) (L = PH3, phosphine)", "BEB on Hartree–Fock's levels": 17.5, "BEB on G₀W₀'s levels": 20.7}, {"member": "Pt(CO)3(PMe3) (L = PMe3, trimethylphosphine)", "BEB on Hartree–Fock's levels": 24.9, "BEB on G₀W₀'s levels": 29.4}, {"member": "Pt(CO)3(NH3) (L = NH3, ammine)", "BEB on Hartree–Fock's levels": 16.8, "BEB on G₀W₀'s levels": 19.9}, {"member": "Pt(CO)3(NMe3) (L = NMe3, trimethylamine)", "BEB on Hartree–Fock's levels": 23.7, "BEB on G₀W₀'s levels": 27.8}, {"member": "Pt(CO)3(py) (L = py, pyridine)", "BEB on Hartree–Fock's levels": 25.3, "BEB on G₀W₀'s levels": 29.7}, {"member": "Pt(CO)3(SMe2) (L = SMe2, dimethyl sulfide)", "BEB on Hartree–Fock's levels": 22.3, "BEB on G₀W₀'s levels": 26.4}], "agreement": {"BEB on G₀W₀'s levels against BEB on Hartree–Fock's levels": {"on_each_member's_sign": {"agree": 9, "disagree": 0}, "on_each_pair's_order": {"agree": 36, "disagree": 0}, "mean_difference": 3.62, "mean_absolute_difference_as_percent_of_the_mean_size": 17.7, "mean_absolute_difference_in_changes_between_members_as_percent_of_their_mean_size": 18.9}}}, {"quantity": "the mean static electronic polarisability, in Å³", "methods_and_checks": ["ωB97M-V without its VV10 term, in PySCF, with all electrons in x2c-TZVPPall and diffuse functions. The polarisability is the electronic part alone, from the dipole in small static fields. The check that follows covers only the members that are marked as within it. On 16 measured polarisabilities (of hydrides, halides, three metallocenes and OsO4), ωB97M-V is off by a mean of 0.31 Å³ (3.6%), which passes the limit of 6% that was set beforehand, as do its trends."], "members": [{"member": "Pt(C2H4)(CO)3 (L = C2H4, ethylene)", "ωB97M-V": 16.0}, {"member": "Pt(CO)4 (L = CO, carbonyl)", "ωB97M-V": 14.3}, {"member": "Pt(CO)3(CNMe) (L = CNMe, methyl isocyanide)", "ωB97M-V": 17.7}, {"member": "Pt(CO)3(PH3) (L = PH3, phosphine)", "ωB97M-V": 16.6}, {"member": "Pt(CO)3(PMe3) (L = PMe3, trimethylphosphine)", "ωB97M-V": 22.0}, {"member": "Pt(CO)3(NH3) (L = NH3, ammine)", "ωB97M-V": 14.5}, {"member": "Pt(CO)3(NMe3) (L = NMe3, trimethylamine)", "ωB97M-V": 19.6}, {"member": "Pt(CO)3(py) (L = py, pyridine)", "ωB97M-V": 22.2}, {"member": "Pt(CO)3(SMe2) (L = SMe2, dimethyl sulfide)", "ωB97M-V": 19.6}]}]}